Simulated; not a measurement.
{"formula": "La2MgNi3As4", "space_group": "P-4m2", "property": "plasma frequency and Fermi velocity", "method": {"name": "r²SCAN", "program": "The DFT code and BoltzTraP2 26.3.1", "known_error": "In our tests on 28 metals, its plasma frequencies missed the measured ones by 13% in the median and were mostly too high, most of all in the magnets Fe and FeSn, at 1.7 and 2.6 times the measured."}, "notes": ["BoltzTraP2 interpolated the bands from 720 irreducible k-points. The sums over the Fermi surface are at 300 K, without spin–orbit coupling. The plasma frequency is Drude's, unscreened. All electrons are taken to have one mean free path λ, which isn't calculated. Correlations that make electrons heavier are left out."], "structure": {"cell": {"a": 4.28, "c": 9.92}, "sites": [["La", "2g", 0, 0.5, 0.2652], ["Mg", "1a", 0, 0, 0], ["Ni", "1b", 0.5, 0.5, 0], ["Ni", "2g", 0, 0.5, 0.6059], ["As", "1c", 0.5, 0.5, 0.5], ["As", "1d", 0, 0, 0.5], ["As", "2g", 0, 0.5, 0.8529]], "relaxed_in": "r²SCAN", "starting_structure": "a calculated one from the Alexandria database"}, "values": {"plasma_frequency_eV": 2.69, "rms_fermi_velocity_1e5_m_per_s": 3.62, "resistivity_times_mean_free_path_1e-16_ohm_m2": 27.7, "lowest_plasma_frequency_eV": 2.21, "highest_plasma_frequency_eV": 2.9, "resistivity_times_mean_free_path_along_best_axis_1e-16_ohm_m2": 24.5, "resistivity_times_mean_free_path_along_worst_axis_1e-16_ohm_m2": 37.4}, "ground_state": {"method": "r²SCAN", "program": "dft", "energy_above_hull_meV_per_atom": 73, "magnetic_order": "none"}, "notes_on_the_results": {"notes": ["The plasma frequency is 2.90 eV in the ab plane and 2.21 along c, with a root mean square of 2.69. On their own k-mesh, these sums have 0.38 states per eV and atom at the Fermi level.", "The resistivity times λ is 24.5 × 10⁻¹⁶ Ω m² in the ab plane and 37.4 along c, with a harmonic mean of 27.7."]}, "run_times": {"this_property": ["r²SCAN single point with band energies (10 atoms, 256 k-points, bands at 50 k-points): 31 s on 4 vCPUs (AMD EPYC).", "r²SCAN single point with band energies, 6 runs (10 atoms, 256 k-points): from 13 s (bands at 126 k-points) to 40 s (bands at 720 k-points) on 16 vCPUs (AMD EPYC), summing to 2.7 min.", "BoltzTraP2, band interpolation and Boltzmann transport, 4 runs (10 atoms, 6 bands): from 3 s (50 irreducible k-points) to 6 s (720 irreducible k-points) on 4 vCPUs (AMD EPYC), summing to 15 s.", "Together these used 46 vCPU-minutes."]}}